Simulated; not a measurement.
{"formula": "Ca2RhZrO6", "space_group": "P2_1/c", "property": "band gap and magnetic moments under pressure", "method": {"name": "r²SCAN, from cells of slightly less and more volume with the shape and atoms relaxed, at 0 K", "program": "dft", "known_error": "In our tests of r²SCAN on nine mostly stiff crystals without moments, the gap's dE/d ln V was on average 1.0 eV from the measured one and its dE/dP 7 meV per GPa, though a soft crystal's error per GPa can be many times that, and those tests say nothing of a magnet's slopes."}, "notes": ["The remaining notes are on the crystal's structure and ground state.", "r²SCAN can choose the wrong magnetic order, or give one to a crystal that really has none."], "caution": "Some of these results are doubtful; see the notes after them.", "values": {"gap_slope_with_pressure_meV_per_GPa": null, "gap_slope_with_log_volume_eV": null, "least_direct_gap_slope_with_log_volume_eV": null, "log_moment_slope_with_log_volume": 0.13, "hydrostatic_bulk_modulus_GPa": 176}, "structure": {"cell": {"a": 5.493, "b": 5.648, "c": 9.513, "beta": 124.97}, "sites": [["Ca", "4e", 0.2333, 0.0525, 0.7493], ["Rh", "2a", 0, 0, 0], ["Zr", "2d", 0.5, 0, 0.5], ["O", "4e", 0.1444, 0.211, 0.4496], ["O", "4e", 0.2415, 0.7037, 0.4475], ["O", "4e", 0.3389, 0.0298, 0.2427]], "relaxed_in": "r²SCAN", "starting_structure": "a calculated one from the Alexandria database"}, "ground_state": {"method": "r²SCAN", "program": "dft", "energy_above_hull_meV_per_atom": 34, "band_gap_eV": 0.05, "magnetic_order": "ferromagnetic"}, "notes_on_the_results": {"notes": ["With 1% less and more volume (steps of 0.01 in ln V), and the shape and atoms relaxed, in the same magnetic order, the pressure changes by +1.79 and −1.72 GPa, which is a bulk modulus of 176 GPa. Each 1% of volume changes a by 0.37%, b by 0.29% and c by 0.36%, and the angles too.", "The r²SCAN gap falls under 0.05 eV, which counts as none, when squeezed, so no slope is given. From the squeezed cell to the stretched one, the conduction bands begin 0.043, 0.050 and 0.057 eV above the top of the valence bands.", "The integral of the spin density's size, which is 0.11 μB per atom, changes by −0.12% when squeezed and by +0.13% when stretched, so d ln m/d ln V is 0.13. The net moment doesn't change.", "Its elastic constants didn't settle whether the structure is mechanically stable, and these results are for it with its symmetry kept.", "The remaining notes are on the crystal's structure and ground state.", "Without a U, the gap in r²SCAN of a compound with moments on an open d shell can be several times too narrow.", "The ground state leaves out spin–orbit coupling, which is strong on Rh, and can change or remove the moments, and with them the order and any gap."]}, "run_times": {"this_property": ["r²SCAN relaxation in a fixed cell, 9 runs (20 atoms, 378 k-points, spin-polarised): from 50 s (2 steps) to 97 s (5 steps) on 16 vCPUs (AMD EPYC), summing to 9.9 min.", "r²SCAN single point with band energies, 3 runs (20 atoms, 378 k-points, bands at 276 k-points, spin-polarised): 44 to 72 s each on 16 vCPUs (AMD EPYC), summing to 2.9 min.", "Together these used 3.4 vCPU-hours."]}}